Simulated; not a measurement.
{"formula": "Pd5PbSb", "space_group": "P4/mmm", "property": "Bader charges", "method": {"name": "r²SCAN, with Bader's analysis of the density", "program": "our DFT code", "known_error": "In our tests on over 100 crystals, our DFT code's and VASP's mean charges of an element differed by 0.01 e in the median, and by about 0.3 e at most, in perchlorates, where our DFT code's match a calculation with all the electrons."}, "notes": ["A Bader charge is not an oxidation state: in a salt it's usually smaller, and in an alloy it also counts how the atoms share the space.", "Our own script averages the atoms' charges, and gives any maximum of the density on a bond between two like atoms of a non-metal or metalloid to those atoms.", "Electrons between the atoms, as in an electride, count as an atom's unless the density has a maximum there.", "The values leave out spin–orbit coupling."], "structure": {"cell": {"a": 4.084, "c": 7.495}, "sites": [["Pd", "1a", 0, 0, 0], ["Pd", "4i", 0, 0.5, 0.2752], ["Pb", "1c", 0.5, 0.5, 0], ["Sb", "1b", 0, 0, 0.5]], "relaxed_in": "r²SCAN", "starting_structure": "a calculated one from the Alexandria database"}, "values": {"mean_charges_e": {"Pd": -0.24, "Pb": 0.59, "Sb": 0.61}, "mean_basin_volumes_Å3": {"Pd": 17.7, "Pb": 18.3, "Sb": 18.3}}, "ground_state": {"method": "r²SCAN", "program": "our DFT code", "energy_above_hull_meV_per_atom": 22, "magnetic_order": "none"}, "run_times": {"this_property": ["Our DFT code, r²SCAN single point with Bader charges (7 atoms, 720 k-points): 24 s on 4 vCPUs (Intel Xeon)."]}}